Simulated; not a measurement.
{"material": "Ir3Si", "space_group": "I4/mcm (140)", "method": "Plane-wave PAW DFT in our DFT code, on a perfect, fully ordered crystal, which may really be disordered, or stable only at another pressure or temperature. The main method, r²SCAN, relaxed it at 0 K within its space group, and searched its primitive cell for a lower electronic or magnetic state. Its Fermi surface is in r²SCAN, PBEsol, LAK (the meta-GGA of Lebeda, Aschebrock and Kümmel), HSE06 and r²SCAN with spin–orbit coupling, all from that structure and any moments, with no further search. Spin–orbit coupling is left out unless it's named. The interpolated bands were cut into sheets at a row of energies, for a thermal mean at 295 K, and Chambers's formula was summed over the electrons' semiclassical orbits on them, without magnetic breakdown. Except in any section on phonons, the scattering isn't calculated. Every state is assumed to have either the same mean free path λ or the same relaxation time, whose size then cancels from the weak-field Hall coefficient. In r²SCAN, PBEsol and LAK the sheets are the program's coarser ones, since the run with the usual ones failed. The Hall tensors for assumed scattering in r²SCAN, PBEsol, LAK, HSE06 and r²SCAN with spin–orbit coupling, at 295 K, and any bands' parts of them, come instead from further runs, in which our own code summed the weak-field limit of Chambers's formula over the sheets' triangles, with no orbits. Those sheets were cut at the usual accuracy.", "definitions": "The Hall tensor R is that of E = (R B) × J, and is negative for electrons. Its mean is a third of its trace. The Hall density is 1/|eR|, from that mean, and counts the carriers only for a single round pocket. ρλ is the resistivity times an equal path, and its mean is that of the mean conductivity. The Hall mobility is the size of the mean R over the mean resistivity, so in an anisotropic metal it mixes directions. It's left out where the anisotropy is extreme, or puts it above the mobility for every choice of axes. The ballistic conductance is per area of the named plane. x lies along a, y in the plane of a and b, and z at right angles to both.", "tests": "Our tests, as shares of a Hall tensor's largest component (or of 0.5e-10 m³/C, if that is more), for assumed scattering: in the main method, finer meshes and sheets moved about 4,000 metals' tensors at 0 K by a median 0.3%, about one in 100 by over 10%, and the worst by 56%. Our own sum over the triangles stands in for the orbits where the usual sheets failed, where ρλ differs over tenfold between directions, or where the tensors at 0 and 295 K lie very far apart. In PBEsol, VASP with BoltzTraP2 repeated 131 cells of up to 8 atoms within a median 2.5% for equal paths and 5% for equal times, though a tenth were over about 20% off, and the worst 73%. The finer settings moved the mean transverse magnetoresistance at 100 T nm by a median 0.3% of itself and up to 20%, where it's over 0.001%. HSE06's k-mesh is twice as coarse as the others', and neither it nor the phonons' meshes were tested.", "lab_check": "Our Hall coefficients missed their lab check, which was fixed beforehand for equal paths. In 15 nonmagnetic compounds at room temperature, two of them silicides and none an aluminide, the main method's differed from the measured ones by a median 59%, with one sign wrong, and 5 of 14 elements' signs were wrong too. For equal times the compounds' differed by 57%, with no sign wrong. With the phonons' own scattering they differed by 39%, with no sign wrong, in the 14 that gave a value. Most of the measurements are of films or were read off figures, and three doubtful ones were left out. Other studies of three of our worst misses, which we looked for only afterwards, differ from those used by up to tenfold and lie nearer to ours, so these figures may overstate our errors up to twofold.", "series": ["The Ir–Si system: Hall coefficients"], "doubts": ["Some of these results are doubtful; see the notes after them."], "with_the_phonons'_scattering": {"method": "The linearised Boltzmann equation was solved at 295 K, at each functional's own 0 K lattice and without spin–orbit coupling, with harmonic phonons and their couplings from density-functional perturbation theory. It leaves out thermal expansion, anharmonicity, defects and all other scattering. The mean free path is ρλ over the resistivity, averaged over three axes.", "doubts": ["Some of these results are doubtful; see the notes after them."], "by_method": {"r²SCAN": {"Hall_coefficient_1e-10_m3_C": {"field along a": 0.134, "field along c": -0.662, "mean": -0.131}, "resistivity_uohm_cm": {"along a": 84.2, "along c": 62.8, "mean": 75.6}, "mean_free_path_nm": 2.48, "Hall_mobility_cm2_V_s": 0.17, "cell_lengths_A": [5.245, 5.245, 7.98]}}, "the_resistivity's_lab_check": "This method missed its lab check. At room temperature the main method differed from the measured phonon-limited resistivities of 10 compounds by a factor of 1.6 on average (7 too low). Studies of one compound can differ by 70%. It differed from 16 less certain values, most of which include defects' resistance, by a factor of 1.9 on average (15 too low).", "notes_on_the_results": {"doubts": ["In r²SCAN the program puts the Hall tensor's numerical error at over 5%."]}}, "Hall_coefficient_at_295_K_for_assumed_scattering_1e-10_m3_C": {"r²SCAN": {"equal_mean_free_paths": {"field along a": 1.01, "field along c": 2.83, "mean": 1.61}, "equal_relaxation_times": {"field along a": -0.184, "field along c": -0.377, "mean": -0.248}}, "PBEsol": {"equal_mean_free_paths": {"field along a": 0.683, "field along c": 2.1, "mean": 1.16}, "equal_relaxation_times": {"field along a": -0.644, "field along c": -2.06, "mean": -1.12}}, "LAK": {"equal_mean_free_paths": {"field along a": 1.55, "field along c": 3.76, "mean": 2.29}, "equal_relaxation_times": {"field along a": 0.136, "field along c": 0.173, "mean": 0.148}}, "HSE06": {"equal_mean_free_paths": {"field along a": 0.8, "field along c": 3.22, "mean": 1.6}, "equal_relaxation_times": {"field along a": -0.315, "field along c": 0.679, "mean": 0.016}}, "r²SCAN with spin–orbit coupling": {"equal_mean_free_paths": {"field along a": 1.53, "field along c": 3.42, "mean": 2.16}, "equal_relaxation_times": {"field along a": -0.453, "field along c": -0.211, "mean": -0.372}}}, "its_mean_for_equal_paths": {"sign": "All 5 methods with a value have it positive, though they share that assumption.", "range_across_methods_1e-10_m3_C": 1.13, "as_percent_of_their_mean_size": 64.0, "equal_times_give_the_opposite_sign_in": ["r²SCAN", "PBEsol", "r²SCAN with spin–orbit coupling"]}, "by_band_in_r²SCAN_for_equal_paths": {"about": "The bands near the Fermi level, upwards in energy, but for those with next to no part. Two that a screw axis sticks together on a face of the zone count as one.", "bands": [{"percent_of_the_conductivity": 55.7, "part_of_the_mean_Hall_coefficient_1e-10_m3_C": 5.22}, {"percent_of_the_conductivity": 43.7, "part_of_the_mean_Hall_coefficient_1e-10_m3_C": -3.57}, {"percent_of_the_conductivity": 0.6, "part_of_the_mean_Hall_coefficient_1e-10_m3_C": -0.038}]}, "magnetoresistance": {"about": "The rise of the resistivity in a field, in % and to no finer than 0.001, for equal paths. It depends only on the field times the path. A mean is over fields and currents along x, y and z. These values have no lab check.", "transverse_mean": {"r²SCAN": {"100 T nm": 1.9, "1000 T nm": 46.0}, "PBEsol": {"100 T nm": 2.1, "1000 T nm": 51.0}, "LAK": {"100 T nm": 1.8, "1000 T nm": 44.0}, "HSE06": {"100 T nm": 1.3, "1000 T nm": 33.0}, "r²SCAN with spin–orbit coupling": {"100 T nm": 1.8, "1000 T nm": 44.0}}, "longitudinal_mean": {"r²SCAN": {"100 T nm": 0.74, "1000 T nm": 17.0}, "PBEsol": {"100 T nm": 0.81, "1000 T nm": 18.0}, "LAK": {"100 T nm": 0.69, "1000 T nm": 17.0}, "HSE06": {"100 T nm": 0.54, "1000 T nm": 15.0}, "r²SCAN with spin–orbit coupling": {"100 T nm": 0.66, "1000 T nm": 16.0}}, "in_r²SCAN_at_100_T_nm": {"field along x": {"current along x": 0.77, "current along y": 1.9, "current along z": 0.99}, "field along y": {"current along x": 1.9, "current along y": 0.77, "current along z": 0.99}, "field along z": {"current along x": 2.8, "current along y": 2.8, "current along z": 0.69}}}, "Fermi_surface": {"r²SCAN": {"rho_lambda_1e-16_ohm_m2": {"along a": 19.1, "along c": 18.4, "mean": 18.8}, "mean_speed_1e5_m_s": 2.61, "ballistic_conductance_1e15_S_m2": {"(001)": 0.399, "(100)": 0.387, "(110)": 0.391, "(101)": 0.398, "(111)": 0.401}}, "PBEsol": {"rho_lambda_1e-16_ohm_m2": {"along a": 19.6, "along c": 18.6, "mean": 19.3}, "mean_speed_1e5_m_s": 2.39, "ballistic_conductance_1e15_S_m2": {"(001)": 0.391, "(100)": 0.375, "(110)": 0.378, "(101)": 0.391, "(111)": 0.391}}, "LAK": {"rho_lambda_1e-16_ohm_m2": {"along a": 19.4, "along c": 18.7, "mean": 19.1}, "mean_speed_1e5_m_s": 2.7, "ballistic_conductance_1e15_S_m2": {"(001)": 0.393, "(100)": 0.382, "(110)": 0.384, "(101)": 0.391, "(111)": 0.393}}, "HSE06": {"rho_lambda_1e-16_ohm_m2": {"along a": 17.7, "along c": 19.4, "mean": 18.3}, "mean_speed_1e5_m_s": 3.78, "ballistic_conductance_1e15_S_m2": {"(001)": 0.394, "(100)": 0.412, "(110)": 0.417, "(101)": 0.409, "(111)": 0.417}}, "r²SCAN with spin–orbit coupling": {"rho_lambda_1e-16_ohm_m2": {"along a": 22.7, "along c": 20.6, "mean": 22.0}, "mean_speed_1e5_m_s": 2.37, "ballistic_conductance_1e15_S_m2": {"(001)": 0.355, "(100)": 0.329, "(110)": 0.333, "(101)": 0.338, "(111)": 0.343}}}, "at_0_K": {"Hall_coefficient_1e-10_m3_C": {"r²SCAN": {"equal_mean_free_paths": {"field along a": 2.88, "field along c": 4.28, "mean": 3.35}, "equal_relaxation_times": {"field along a": 0.552, "field along c": 2.04, "mean": 1.05}}}, "largest_change_of_a_component_with_finer_meshes_and_sheets_in_r²SCAN": {"equal_mean_free_paths": {"1e-10_m3_C": 0.014, "percent_of_the_largest_component": 0.3}, "equal_relaxation_times": {"1e-10_m3_C": 0.004, "percent_of_the_largest_component": 0.2}}}, "copper_calculated_likewise": {"Hall_coefficient_at_295_K_1e-10_m3_C": {"with_the_phonons'_scattering": {"r²SCAN": -0.399, "PBEsol": -0.389, "RPBE": -0.477}, "equal_mean_free_paths": {"r²SCAN": -0.357, "PBEsol": -0.358, "LAK": -0.35, "HSE06": -0.375}, "equal_relaxation_times": {"r²SCAN": -0.452, "PBEsol": -0.453, "LAK": -0.444, "HSE06": -0.472}}, "transverse_magnetoresistance_at_100_T_nm_percent": {"r²SCAN": 0.027, "PBEsol": 0.027, "LAK": 0.027, "HSE06": 0.028}}, "structure_in_r²SCAN": {"conventional_cell": {"lengths_A": [5.2449, 5.2449, 7.9797], "angles_deg": [90.0, 90.0, 90.0]}, "primitive_vectors_A": [[-2.6225, 2.6225, 3.9898], [2.6225, -2.6225, 3.9898], [2.6225, 2.6225, -3.9898]], "fractional_sites": [["Ir", 0.25, 0.25, 0.0], ["Ir", 0.75, 0.75, 0.0], ["Ir", 0.6839, 0.1839, 0.8678], ["Ir", 0.3161, 0.8161, 0.1322], ["Ir", 0.1839, 0.3161, 0.5], ["Ir", 0.8161, 0.6839, 0.5], ["Si", 0.75, 0.25, 0.5], ["Si", 0.25, 0.75, 0.5]]}, "notes_on_the_results": {"doubts": ["In HSE06 the program warned of a possible lower state, with a gap or unpaired spins, though true metals can get that warning too. None was searched for.", "The mean Hall coefficient's sign depends on the scattering: r²SCAN's for equal paths is the opposite of that for equal times and the phonons' own scattering in r²SCAN, and so may be wrong.", "In r²SCAN its bands' parts of the mean Hall coefficient for equal paths nearly cancel, so unequal scattering could change even its sign.", "In PBEsol and r²SCAN with spin–orbit coupling the Hall tensor's terms change sharply with energy, which our row of energies may not resolve, so at 295 K it may be 10% off or more."]}, "run_times": ["r²SCAN relaxation of the crystal, with a search for lower electronic states, in our DFT code (8 atoms): 377 s on 32 vCPUs (AMD EPYC).", "r²SCAN Fermi sheets at 295 K, with their orbits in a magnetic field, in our DFT code, in which at least one calculation stopped for want of memory: 72 s on 16 vCPUs (Intel Xeon).", "r²SCAN Fermi sheets at 295 K, with their orbits in a magnetic field, in our DFT code (8 atoms): 133 s on 16 vCPUs (AMD EPYC 9755).", "r²SCAN Fermi sheets at 0 K, with their orbits in a magnetic field, in our DFT code, 2 runs (8 atoms): 36 to 208 s each on 16 vCPUs (Intel Xeon).", "PBEsol Fermi sheets at 295 K, with their orbits in a magnetic field, in our DFT code, in which at least one calculation stopped for want of memory: 60 s on 16 vCPUs (Intel Xeon).", "PBEsol Fermi sheets at 295 K, with their orbits in a magnetic field, in our DFT code (8 atoms): 48 s on 16 vCPUs (Intel Xeon).", "LAK Fermi sheets at 295 K, with their orbits in a magnetic field, in our DFT code, in which at least one calculation stopped for want of memory: 127 s on 16 vCPUs (Intel Xeon).", "LAK Fermi sheets at 295 K, with their orbits in a magnetic field, in our DFT code (8 atoms): 56 s on 16 vCPUs (Intel Xeon).", "HSE06 Fermi sheets at 295 K, with their orbits in a magnetic field, in our DFT code (8 atoms): 441 s on 16 vCPUs (AMD EPYC 9755).", "r²SCAN with spin–orbit coupling Fermi sheets at 295 K, with their orbits in a magnetic field, in our DFT code (8 atoms): 181 s on 16 vCPUs (AMD EPYC).", "r²SCAN phonons and their Hall coefficient, in our DFT code (8 atoms): 3,428 s on 32 vCPUs (AMD EPYC).", "r²SCAN Fermi sheets at 295 K, for the sum over their triangles, in our DFT code (8 atoms): 324 s on 16 vCPUs (AMD EPYC).", "PBEsol Fermi sheets at 295 K, for the sum over their triangles, in our DFT code (8 atoms): 518 s on 16 vCPUs (Intel Xeon).", "LAK Fermi sheets at 295 K, for the sum over their triangles, in our DFT code (8 atoms): 629 s on 16 vCPUs (Intel Xeon).", "HSE06 Fermi sheets at 295 K, for the sum over their triangles, in our DFT code (8 atoms): 220 s on 16 vCPUs (AMD EPYC).", "r²SCAN with spin–orbit coupling Fermi sheets at 295 K, for the sum over their triangles, in our DFT code (8 atoms): 788 s on 16 vCPUs (Intel Xeon)."]}